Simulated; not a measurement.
{"formula": "Sr2Sc4As3O2", "space_group": "I4/mmm", "property": "orbital make-up of the electronic states", "method": {"name": "r²SCAN, with Löwdin's projections of the states", "program": "our DFT code", "known_error": "In our tests on 61 crystals, our DFT code and VASP agreed within 0.05 eV on a centre and 1 point on a share nine times in ten, but another choice of orbitals often changes a share by 10 to 60% of itself, and typically moves a centre by 0.1 eV, or by 0.3 for an early metal's d and 0.7 for a metal's p."}, "notes": ["Our DFT code projects the states on free atoms' orbitals, made orthogonal by Löwdin's method, and our own script averages over energy, so counts and shares are approximate.", "A shell's centre is the mean energy of the middle 80% of its filled states, over all its element's atoms, and its marks are the means around their 10% and 90% points. Its count includes its share of the bonds, so a formally empty shell has one too.", "What a shell has below the lowest energy that is counted, as in the 2s bands of N, O and F, is left out, so its count can be short.", "Energies are from the Fermi level, and states are counted down to −12 eV, or −17 for As 4s. A shell may have gaps between its marks, so its centre is a mean and needn't be a level. Weight in a distant band can pull a mark far out, and the centre too.", "Densities of states are of both spins, and are converged to about 5%, except beside narrow peaks and in dips. Those at the Fermi level are averaged over about 0.1 eV, so beside a steep edge they take in its tail.", "The rest of the states lies in shells that aren't named, such as most elements' outer s, or in no orbital, as between the atoms. Most metals' empty p shells aren't projected on, so their neighbours' counts and shares take in part of that weight.", "The empty d shell of Sr is projected on for the shares, and not for the counts.", "The d shells of Sr and Sc are wide enough to take in part of the neighbours' states, so their weight in the filled states and at the Fermi level can be too high."], "structure": {"cell": {"a": 4.308, "c": 23.632}, "sites": [["Sr", "4e", 0, 0, 0.3059], ["Sc", "8g", 0, 0.5, 0.0754], ["As", "2a", 0, 0, 0], ["As", "4e", 0, 0, 0.1617], ["O", "4e", 0, 0, 0.416]], "relaxed_in": "r²SCAN", "starting_structure": "a calculated one from the Alexandria database"}, "values": {"filled_shells": {"Sc 3d": {"electrons_per_atom": 1.7, "centre_eV": -3.09, "lower_mark_eV": -6.8, "upper_mark_eV": -0.2}, "As 4s": {"electrons_per_atom": 1.6, "centre_eV": -11.6, "lower_mark_eV": -12.3, "upper_mark_eV": -10.7}, "As 4p": {"electrons_per_atom": 4.4, "centre_eV": -3.51, "lower_mark_eV": -4.9, "upper_mark_eV": -2.6}, "O 2p": {"electrons_per_atom": 5.0, "centre_eV": -6.16, "lower_mark_eV": -7.0, "upper_mark_eV": -5.1}}, "states_at_the_fermi_level_per_eV_per_atom": 0.39, "mean_states_per_eV_per_atom_in_ranges_from_the_fermi_level": {"−1.5 to 0 eV": 0.18, "−0.3 to 0 eV": 0.31, "0 to 0.3 eV": 0.63, "0 to 1.5 eV": 0.82}, "shares_at_the_fermi_level_percent": {"Sc 3d": 72, "Sr 4d": 17, "As 4p": 3, "O 2p": 2, "the rest": 6}, "states_at_the_fermi_level_per_eV_per_atom_of_its_element": {"Sr 4d": 0.36, "Sc 3d": 0.77, "As 4s": 0.003, "As 4p": 0.048, "O 2p": 0.045}}, "ground_state": {"method": "r²SCAN", "program": "our DFT code", "energy_above_hull_meV_per_atom": 27, "magnetic_order": "none"}, "notes_on_the_results": {"notes": ["Within 1.5 eV of the Fermi level the density of states, per eV and atom and averaged over about 0.1 eV, is highest (1.17) at +1.05 eV. Unaveraged, it is under 0.002, as in a gap or a very light band, from about −1.87 to −1.12 eV."]}, "run_times": {"this_property": ["Our DFT code, r²SCAN single point with density of states, 2 runs (11 atoms, 9×9×9 k-mesh, 16×16×16 k-mesh for the density of states): 37 to 41 s each on 16 vCPUs (AMD EPYC).", "Of these, the runs added for the analysis of the shells (methods run: r²SCAN) used 9.9 vCPU-minutes.", "Of these, the runs added for the analysis of the Fermi level (methods run: r²SCAN) used 11 vCPU-minutes.", "A calculation may also rest on runs that weren't added for it."]}}